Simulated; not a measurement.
{"formula": "BiIn2S4", "space_group": "P4/nnc", "property": "spin–orbit splittings at the band edges", "method": {"name": "r²SCAN with spin–orbit coupling", "program": "dft", "known_error": "In our tests on 11 semiconductors with no atom heavier than tellurium, r²SCAN's split-off energies were typically 5% under the measured ones (in Carrier and Wei, arXiv:cond-mat/0403409), while its gaps are usually too narrow, and its spin splittings have had only one test against measurement (Sakano et al., arXiv:1205.3005)."}, "notes": ["The bands, and so the gap, were made self-consistent with spin–orbit coupling, with no atom moved.", "The crystal has an inversion, which with time reversal keeps every level twofold, so no band's spins are split.", "Coordinates of k are in the reciprocal axes of the conventional cell.", "The remaining notes are on the crystal's structure and ground state.", "Without spin–orbit coupling, the gap in r²SCAN+rVV10 of a compound of Pb, Bi or Po can be far wider than the real one, as it is in PbTe and Bi₂Te₃.", "With spin–orbit coupling a gap in r²SCAN+rVV10 is usually too narrow, so it needn't be nearer the real one than the gap without."], "structure": {"origin_choice": 2, "cell": {"a": 7.565, "c": 13.199}, "sites": [["Bi", "4e", 0.25, 0.25, 0.1284], ["In", "4c", 0.25, 0.75, 0.75], ["In", "4d", 0.25, 0.75, 0], ["S", "16k", 0.0797, 0.5724, 0.6256]], "relaxed_in": "r²SCAN+rVV10", "starting_structure": "a guess, made by putting other elements into another crystal's structure, and relaxing or resizing it with learned potentials"}, "values": {"r²SCAN_gap_without_the_coupling_eV": 2.32, "r²SCAN_gap_with_the_coupling_eV": 1.79, "valence_top_at": "A", "conduction_bottom_at": "near k = (0.19, 0.19, 0)", "valence_spin_splitting_meV": 0, "valence_spin_splitting_coefficient_α_eV_Å": 0, "conduction_spin_splitting_meV": 0, "conduction_spin_splitting_coefficient_α_eV_Å": 0}, "ground_state": {"method": "r²SCAN+rVV10", "program": "dft", "energy_above_hull_meV_per_atom": 41, "magnetic_order": "none"}, "notes_on_the_results": {"notes": ["Without the coupling, neither edge is a threefold level that lies clear of the other bands, so no split-off energy is given."]}, "run_times": {"this_property": ["r²SCAN single point (28 atoms, 18 k-points): 15 s on 4 vCPUs (AMD EPYC).", "r²SCAN single point (28 atoms, 75 k-points): 12 s on 16 vCPUs (AMD EPYC).", "r²SCAN single point with band energies, 3 runs (28 atoms, 18 k-points): from 10 s to 13 s (both of those: bands at 17 k-points) on 16 vCPUs (AMD EPYC), summing to 34 s.", "r²SCAN+SOC single point with band energies (28 atoms, 18 k-points, with a search for the band edges over many further k-points): 38 s on 16 vCPUs (AMD EPYC).", "Together these used 23 vCPU-minutes."]}}